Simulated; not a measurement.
{"formula": "SrPd2In", "space_group": "Pmma", "property": "relaxed structure and formation energy", "method": {"name": "r²SCAN", "program": "dft", "known_error": "On alloys and other crystals with few anions or none in our tests, it missed measured formation enthalpies by 0.05 eV per atom and volumes by 1.5% on average. Its competing phases and elements may have used any of our builds. Put on one zero, their energies agreed within 0.13 meV per atom in nine of ten, but about one magnetic run in fifty ended in another state."}, "notes": ["A learned potential took the relaxation's first steps, and DFT finished it. No distortion of lower symmetry was looked for, except any that an order of spins or orbitals brings, so the crystal may be unstable against one.", "The hull is built from a list of measured and predicted phases of these elements, in the same method. Most of those were relaxed by a learned potential and then loosely by DFT, which in a few left the potential's cell as it was.", "In our tests the cohesive energies of 22 transition metals missed by 0.4 eV per atom on average, and a compound carries its elements' errors in proportion.", "The states at the Fermi level are averaged over about 0.1 eV.", "A label such as Pd1 counts that element's sites, in the structure's order.", "The formation energy is relative to fcc Sr (ferromagnetic in r²SCAN, unlike the real metal; the moments lower that metal by about 8 meV per Sr atom), fcc Pd (ferromagnetic in r²SCAN, unlike the real metal; the moments lower that metal by about 10 meV per Pd atom) and tetragonal In."], "values": {"formation_energy_eV_per_atom": -0.665, "energy_above_hull_meV_per_atom": 43, "cohesive_energy_eV_per_atom": 3.76, "band_gap_eV": 0.0, "states_at_fermi_level_per_eV_per_atom": 0.39, "unenhanced_sommerfeld_coefficient_mJ_per_K2_per_mol_of_atoms": 0.93, "density_g_per_cm3": 7.58, "volume_Å3_per_atom": 22.73, "magnetic_order": "none", "dimensions_of_bonding": 3, "is_polar": false, "nearest_neighbours_Å": {"Pd–In": 2.68, "Pd–Pd": 2.82, "Sr–Pd": 3.01}, "neighbours": {"Sr": "7 Pd (3 at 3.01 and 4 at 3.34 Å) and 6 In (2 at 3.51 and 4 at 3.63 Å)", "Pd1": "6 Pd (4 at 2.82 and 2 at 2.83 Å), 2 In at 2.83 Å and 4 Sr at 3.34 Å", "Pd2": "2 In at 2.68 Å, 4 Pd at 2.82 Å and 3 Sr at 3.01 Å", "In": "4 Pd (2 at 2.68 and 2 at 2.83 Å), 6 Sr (2 at 3.51 and 4 at 3.63 Å) and 2 In at 3.64 Å"}, "lowest_mixture_of_other_formulas": [{"formula": "SrPd3In2", "space_group": "P6mm", "share_of_atoms": 0.6, "formation_energy_eV_per_atom": -0.719, "structure_is_from": "our own calculations"}, {"formula": "Sr2Pd2In", "space_group": "C2/c", "share_of_atoms": 0.25, "formation_energy_eV_per_atom": -0.71, "structure_is_from": "the Materials Project"}, {"formula": "SrPd2", "space_group": "Fd-3m", "share_of_atoms": 0.15, "formation_energy_eV_per_atom": -0.661, "structure_is_from": "the Materials Project"}], "energy_above_that_mixture_meV_per_atom": 43}, "structure": {"cell": {"a": 5.651, "b": 4.477, "c": 7.189}, "sites": [["Sr", "2e", 0.25, 0, 0.2823], ["Pd", "2b", 0, 0.5, 0], ["Pd", "2e", 0.25, 0, 0.8632], ["In", "2f", 0.25, 0.5, 0.6592]], "relaxed_in": "r²SCAN", "before_relaxation": {"source": "a calculated one from the Alexandria database", "space_group": "Pmma", "cell": {"a": 5.71, "b": 4.517, "c": 7.24}, "sites": [["Sr", "2e", 0.25, 0, 0.2819], ["Pd", "2b", 0, 0.5, 0], ["Pd", "2e", 0.25, 0, 0.8639], ["In", "2f", 0.25, 0.5, 0.6579]]}}, "notes_on_the_results": {"notes": ["Another structure of this formula, one from OQMD in space group P6_3/mmc, lies 31 meV per atom below the crystal. That structure has a formation energy of −0.695 eV per atom and 23.7 Å³ per atom, and is listed with 8 atoms in its primitive cell. On its own mesh of k-points, that structure's gap is zero in r²SCAN.", "No lower state came from starting with parallel spins."]}, "run_times": {"relaxation_and_ground_state": ["The learned potential PET-MAD, first guess at the structure, which DFT may not use (8 atoms): 11 s on 4 vCPUs (Intel Xeon).", "r²SCAN single point, 5 runs (8 atoms): from 13 s (48 k-points, spin-polarised) to 29 s (180 k-points, spin-polarised, light settings) on 4 vCPUs (Intel Xeon), summing to 1.8 min.", "r²SCAN relaxation (8 atoms, 200 k-points, 4 steps): 4 s on 16 vCPUs (AMD EPYC).", "r²SCAN single point with band energies (8 atoms, 240 k-points, bands at 230 k-points): 5 s on 16 vCPUs (AMD EPYC).", "Together these used 10 vCPU-minutes."]}}